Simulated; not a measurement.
{"material": "Fm-3m NbN(100) on Fm-3m VN(100)", "family": "joints between two conductors", "design": {"substrate": "VN", "film": "NbN", "fit": 1}, "method": "One abrupt interface between two stoichiometric slabs in vacuum, at 0 K, with the film strained to the substrate. Indices are on the axes of each space group's standard setting. Each crystal was relaxed beforehand in r²SCAN+rVV10 in VASP. The learned potential PET-MAD ranked its faces and endings, and with D3 chose the arrangement, and but for magnetic metals and some other magnets set the film's thinning and inner displacements and each slab's far face, which DFT holds as they are. r²SCAN+rVV10 in our DFT code (PAW, 480 eV, dipole correction) relaxed up to 6 Å on each side of the interface, and the same atoms of each slab alone, for up to three pairs of endings. The values are those of the pair with the highest work of separation less the cost of its two cuts, which is the potential's less what the bare slabs gain in DFT.", "check_against_measurements": {"summary": "The works were compared with published values for 30 pairs. The 6 pairs of solid elements, whose values rest on estimated surface energies, were 0.27 J/m² off (root mean square), but the 24 of a metal on a carbide, nitride or boride, mostly measured as liquid drops and then raised by 28% (the median by which the solid metals' calculated surface energies exceed their liquids' measured surface tensions), were 1.3 J/m² too high on average, and their differences hardly beat predicting none (1.15 against 1.26 J/m²). The work functions of 41 faces, nearly all of elements, were 0.31 eV off, and 0.11 eV too low on average. Works between other compounds, and the distance, are unchecked. About a fifth of the library was added after this comparison: most of its magnets, ordered alloys and semimetals, every crystal of over 24 atoms, and those with Pr, Nd or a noble gas.", "properties": {"work of separation": {"bar": "missed, with an error in a change of 1.18 J/m², against a bar of 0.45 and 1.44 for predicting no change", "least_change_taken_as_resolved": "1.45 J/m²"}, "contact potential": {"bar": "missed, with an error in a change of 0.41 eV, against a bar of 0.30 and 0.82 for predicting no change", "least_change_taken_as_resolved": "0.45 eV"}}}, "warnings": ["VN is taken to have no magnetic order, and so has no spin here, whether or not r²SCAN would give it a moment.", "Nothing tests how far the two crystals would react in time, or whether this interface could be grown. Other faces, endings or oxygen contents can give very different values."], "substrate": {"formula": "VN", "space_group": "Fm-3m", "lattice_lengths_A": [4.099, 4.099, 4.099], "face": "(100)", "cells_in_the_ending": 1, "outer_planes_before_relaxing": "VN, VN at 2.0 Å", "on_the_relaxed_bare_face": "each element's outermost atom lies at a depth of 0.0 Å for N and 0.3 Å for V", "bare_work_function_eV": 3.74}, "film": {"formula": "NbN", "space_group": "Fm-3m", "lattice_lengths_A": [4.404, 4.404, 4.404], "face": "(100)", "cells_in_the_ending": 1, "outer_planes_before_relaxing": "NbN, NbN at 2.2 Å", "on_the_relaxed_bare_face": "each element's outermost atom lies at a depth of 0.0 Å for N and 0.4 Å for Nb", "note": "The lattice lengths are the unstrained crystal's, and the bare levels the strained film's.", "bare_work_function_eV": 2.94}, "fit": "4 cells of NbN(100) on 5 of VN(100), with [01-1] along [01-3], in 42.0 Å² and 108 atoms; the film is strained by +4.1% and +4.1% in the plane and −1.3% along its normal", "values": {"work_of_separation_J_per_m2": 1.85, "shortest_distance_across_A": 2.11, "contact_potential_eV": -0.8}, "standard_errors": {}, "definitions": {"work_of_separation_J_per_m2": "The energy to part the interface into two relaxed slabs, with the film still strained.", "shortest_distance_across_A": "The shortest distance between an atom of the substrate and one of the film.", "contact_potential_eV": "The film's work function less the substrate's, on the bare faces that join."}, "search": ["the learned potential PET-MAD, with D3's dispersion, relaxed 32 placings, and has a work of separation of 1.86 J/m² for this one", "VN ends, before relaxing and in one cell of its face, in VN, VN at 2.0 Å", "NbN ends, before relaxing and in one cell of its face, in NbN, NbN at 2.2 Å"], "other_endings": [], "bonding": "shortest distance across 2.11 Å (N–V, the film's atom first); contacts within 1.17 times their covalent radii and 0.7 Å of both atoms' shortest: N–V 2.4 per nm² at 2.11 Å, Nb–N 9.5 per nm² at 2.17–2.24 Å, Nb–V 9.5 per nm² at 2.74–2.80 Å", "structure": {"cell_A": [[2.899, 5.797, 0.0], [-5.797, 2.899, 0.0], [0.0, 0.0, 38.4]], "symbols": "V N V N V N V N V N V N V N V N V N V N V N V N V N V N V N V N V N V N V N V N V N V N V N V N V N V N V N V N V N V N Nb N Nb N Nb N Nb N Nb N Nb N Nb N Nb N Nb N Nb N Nb N Nb N Nb N Nb N Nb N Nb N Nb N Nb N Nb N Nb N Nb N Nb N Nb N Nb N", "substrate_atoms": 60, "positions_from_the_learned_potential_A": [[-1.45, 4.35, 7.64], [-2.89, 5.8, 7.39], [-2.9, 2.9, 9.44], [-1.45, 4.35, 9.55], [-1.45, 4.35, 11.59], [-2.9, 2.9, 11.59], [-2.66, 2.99, 13.52], [-1.19, 4.34, 13.67], [-1.27, 4.25, 15.78], [-2.77, 2.87, 15.6], [-2.65, 3.0, 17.56], [-1.16, 4.42, 17.86], [-1.45, 7.25, 7.64], [-5.79, 2.9, 7.39], [-2.9, 5.79, 9.44], [-1.45, 7.24, 9.55], [-1.45, 7.25, 11.59], [-2.9, 5.8, 11.59], [-2.64, 5.69, 13.52], [-1.25, 7.23, 13.57], [-1.46, 7.24, 15.57], [-2.72, 5.76, 15.59], [-2.61, 5.74, 17.56], [-1.19, 7.22, 17.48], [-4.35, 4.35, 7.64], [0.0, 2.9, 7.39], [-2.9, 8.69, 9.44], [-4.34, 4.35, 9.55], [-4.35, 4.35, 11.59], [0.0, 0.0, 11.59], [-5.64, 2.88, 13.56], [-4.17, 4.33, 13.66], [-4.13, 4.4, 15.81], [-5.64, 2.95, 15.61], [-2.65, 8.51, 17.56], [-4.18, 4.26, 17.86], [1.45, 4.35, 7.64], [0.0, 5.8, 7.39], [0.0, 2.9, 9.44], [1.45, 4.35, 9.55], [1.45, 4.35, 11.59], [-0.0, 2.9, 11.59], [0.28, 2.88, 13.52], [1.67, 4.3, 13.67], [1.64, 4.34, 15.79], [0.2, 2.9, 15.76], [0.09, 2.82, 18.1], [1.73, 4.26, 17.89], [-1.45, 1.45, 7.64], [-2.89, 2.9, 7.39], [0.0, 5.79, 9.44], [-1.45, 1.45, 9.55], [-1.45, 1.45, 11.59], [-0.0, 5.8, 11.59], [0.34, 5.78, 13.52], [-1.25, 1.49, 13.65], [-1.29, 1.53, 15.75], [0.18, 5.78, 15.62], [0.4, 5.78, 17.52], [-1.29, 1.44, 17.84], [0.24, 2.87, 30.75], [-1.93, 2.15, 31.01], [-1.92, 2.16, 28.84], [0.25, 2.88, 28.7], [0.24, 2.86, 26.56], [-1.94, 2.14, 26.56], [-1.81, 2.39, 24.39], [0.35, 3.09, 24.4], [0.14, 2.81, 22.23], [-2.02, 2.1, 22.23], [-1.83, 1.95, 20.06], [0.23, 2.93, 20.06], [1.69, 5.77, 30.75], [-0.48, 5.04, 31.01], [-0.47, 5.06, 28.84], [1.7, 5.78, 28.7], [1.69, 5.76, 26.56], [-0.49, 5.04, 26.56], [-0.69, 5.16, 24.39], [1.49, 5.89, 24.47], [1.87, 5.81, 22.35], [-0.33, 5.07, 22.21], [-0.81, 5.1, 20.11], [1.74, 5.84, 20.23], [-2.66, 4.32, 30.75], [-4.83, 3.6, 31.01], [-4.82, 3.61, 28.84], [-2.65, 4.33, 28.7], [-2.66, 4.31, 26.56], [-4.83, 3.59, 26.56], [-5.04, 3.73, 24.39], [-2.86, 4.44, 24.46], [-2.5, 4.34, 22.32], [-4.69, 3.62, 22.21], [-4.65, 3.68, 20.0], [-2.68, 4.36, 20.21], [-1.21, 7.22, 30.75], [-3.38, 6.49, 31.01], [-3.37, 6.51, 28.84], [-1.2, 7.23, 28.7], [-1.21, 7.21, 26.56], [-3.39, 6.49, 26.56], [-3.27, 6.73, 24.39], [-1.1, 7.44, 24.46], [-1.32, 7.13, 22.32], [-3.48, 6.46, 22.2], [-3.34, 6.82, 20.06], [-1.16, 7.24, 20.21]], "relaxed_positions_A": [[-1.45, 4.35, 7.64], [-2.89, 5.8, 7.39], [-2.9, 2.9, 9.44], [-1.45, 4.35, 9.55], [-1.45, 4.35, 11.59], [-2.9, 2.9, 11.59], [-2.9, 3.1, 13.56], [-1.33, 4.36, 13.68], [-1.44, 4.27, 15.8], [-2.88, 2.84, 15.59], [-2.94, 2.96, 17.55], [-1.4, 4.45, 17.92], [-1.45, 7.25, 7.64], [-5.79, 2.9, 7.39], [-2.9, 5.79, 9.44], [-1.45, 7.24, 9.55], [-1.45, 7.25, 11.59], [-2.9, 5.8, 11.59], [-2.87, 5.6, 13.53], [-1.45, 7.23, 13.54], [-1.54, 7.2, 15.55], [-2.92, 5.78, 15.6], [-2.76, 5.74, 17.57], [-1.42, 7.25, 17.55], [-4.35, 4.35, 7.64], [0.0, 2.9, 7.39], [-2.9, 8.69, 9.44], [-4.34, 4.35, 9.55], [-4.35, 4.35, 11.59], [0.0, 0.0, 11.59], [-5.99, 2.88, 13.54], [-4.43, 4.31, 13.67], [-4.28, 4.38, 15.85], [-5.76, 2.94, 15.59], [-2.9, 8.52, 17.53], [-4.4, 4.27, 17.93], [1.45, 4.35, 7.64], [0.0, 5.8, 7.39], [0.0, 2.9, 9.44], [1.45, 4.35, 9.55], [1.45, 4.35, 11.59], [0.0, 2.9, 11.59], [0.03, 2.86, 13.55], [1.48, 4.24, 13.68], [1.45, 4.39, 15.85], [0.03, 2.9, 15.82], [-0.15, 2.98, 17.96], [1.52, 4.26, 17.95], [-1.45, 1.45, 7.64], [-2.89, 2.9, 7.39], [0.0, 5.79, 9.44], [-1.45, 1.45, 9.55], [-1.45, 1.45, 11.59], [0.0, 5.8, 11.59], [0.21, 5.81, 13.55], [-1.47, 1.54, 13.67], [-1.37, 1.46, 15.8], [-0.0, 5.78, 15.6], [0.05, 5.96, 17.55], [-1.47, 1.47, 17.91], [0.07, 2.89, 30.76], [-2.1, 2.16, 31.01], [-2.09, 2.18, 28.85], [0.08, 2.9, 28.71], [0.07, 2.88, 26.57], [-2.11, 2.15, 26.57], [-1.98, 2.36, 24.41], [0.24, 2.82, 24.44], [-0.05, 2.99, 22.3], [-2.12, 2.13, 22.2], [-2.1, 1.95, 19.98], [0.02, 2.96, 20.07], [1.52, 5.79, 30.76], [-0.65, 5.06, 31.01], [-0.64, 5.07, 28.85], [1.53, 5.8, 28.71], [1.52, 5.78, 26.57], [-0.66, 5.05, 26.57], [-0.74, 4.86, 24.37], [1.38, 5.86, 24.49], [1.7, 5.8, 22.38], [-0.61, 5.16, 22.21], [-0.91, 5.04, 20.02], [1.58, 5.85, 20.28], [-2.83, 4.34, 30.76], [-5.0, 3.61, 31.01], [-4.99, 3.63, 28.85], [-2.82, 4.35, 28.71], [-2.83, 4.33, 26.57], [-5.0, 3.6, 26.57], [-5.07, 3.43, 24.38], [-2.96, 4.42, 24.49], [-2.69, 4.29, 22.36], [-4.95, 3.72, 22.17], [-4.75, 3.57, 19.95], [-2.82, 4.34, 20.27], [-1.38, 7.24, 30.76], [-3.55, 6.51, 31.01], [-3.54, 6.52, 28.85], [-1.37, 7.25, 28.71], [-1.38, 7.23, 26.57], [-3.55, 6.5, 26.57], [-3.44, 6.72, 24.41], [-1.22, 7.16, 24.5], [-1.46, 7.35, 22.39], [-3.56, 6.51, 22.2], [-3.5, 6.82, 19.97], [-1.38, 7.25, 20.28]], "largest_force_eV_per_A": 0.079}, "run_times": ["structure search with the learned potential PET-MAD and D3 (108 atoms): 134 s on 16 vCPUs (Intel Xeon).", "r²SCAN+rVV10 relaxation of a slab in our DFT code, 7 runs (48 to 108 atoms): 80 to 1,202 s each on 16 vCPUs (AMD EPYC, Intel Xeon).", "r²SCAN+rVV10 single point of a slab in our DFT code, 3 runs (48 to 108 atoms): 45 to 264 s each on 16 vCPUs (AMD EPYC)."]}